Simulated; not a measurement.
{"formula": "TlScSe4", "space_group": "P4/nbm", "property": "Bader charges", "method": {"name": "r²SCAN+rVV10, with Bader's analysis of the density", "program": "our DFT code", "known_error": "In our tests on over 100 crystals, our DFT code's and VASP's mean charges of an element differed by 0.01 e in the median, and by about 0.3 e at most, in perchlorates, where our DFT code's match a calculation with all the electrons."}, "notes": ["A Bader charge is not an oxidation state: in a salt it's usually smaller, and in an alloy it also counts how the atoms share the space.", "Our own script averages the atoms' charges, and gives any maximum of the density on a bond between two like atoms of a non-metal or metalloid to those atoms.", "The values leave out spin–orbit coupling."], "caution": "The crystal's structure or ground state is in some doubt; see the notes after the results.", "structure": {"origin_choice": 2, "cell": {"a": 6.052, "c": 8.103}, "sites": [["Tl", "2a", 0.25, 0.25, 0], ["Sc", "2b", 0.25, 0.25, 0.5], ["Se", "8m", 0.11, 0.89, 0.3008]], "relaxed_in": "r²SCAN+rVV10", "starting_structure": "a calculated one, made by putting other elements into a structure from the Materials Project or the Crystallography Open Database and relaxing it with the learned potential PET-OMat"}, "values": {"mean_charges_e": {"Tl": 0.59, "Sc": 1.76, "Se": -0.59}, "mean_basin_volumes_Å3": {"Tl": 30.8, "Sc": 10.9, "Se": 26.7}}, "ground_state": {"method": "r²SCAN+rVV10", "program": "our DFT code", "energy_above_hull_meV_per_atom": 38, "magnetic_order": "none"}, "notes_on_the_results": {"notes": ["The remaining notes are on the crystal's structure and ground state.", "In r²SCAN+rVV10, a gap as narrow as this crystal's is often half the real one, or less."]}, "run_times": {"this_property": ["Our DFT code, r²SCAN+rVV10 single point with Bader charges (12 atoms, 150 k-points): 38 s on 4 vCPUs (Intel Xeon)."]}}